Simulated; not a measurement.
{"formula": "Rb2NaTlBr4", "space_group": "P2/m", "property": "electric field gradients and quadrupole couplings", "method": {"name": "r²SCAN+rVV10", "program": "dft", "known_error": "In our tests on 74 crystals, 83 quadrupole couplings of various elements lay typically 10% from the measured ones, and within 25% four times in five, though small ones can be far off."}, "notes": ["The gradients are for atoms at rest. Vzz is the tensor's principal value of largest size. A coupling is the size of eQVzz/h, for the isotope's tabulated quadrupole moment Q (Stone, IAEA, INDC(NDS)-0833, 2021). A site's number counts its element's sites in the structure's order.", "Spin–orbit coupling is left out, which can move the gradients at and beside Tl. In our tests it moved some heavy elements' by next to nothing, and Bi's in Bi₂Se₃ by over half.", "We haven't compared a gradient at Tl with measurement, so the known error doesn't cover it.", "The remaining notes are on the crystal's structure and ground state.", "Without spin–orbit coupling, the gap in r²SCAN+rVV10 of a halide of Tl or Pb is typically about 10% too narrow.", "With spin–orbit coupling a gap in r²SCAN+rVV10 is usually too narrow, so it needn't be nearer the real one than the gap without."], "caution": "Some of these results are doubtful; see the notes after them.", "values": {"sites": {"Rb1": {"Vzz_1e21_V_per_m2": -2.1, "asymmetry": 0.49, "isotope": "87Rb", "quadrupole_coupling_size_MHz": 6.77, "highest_NQR_line_MHz": 3.52}, "Rb2": {"Vzz_1e21_V_per_m2": -1.49, "asymmetry": 0.45, "isotope": "87Rb", "quadrupole_coupling_size_MHz": 4.81, "highest_NQR_line_MHz": 2.48}, "Na": {"Vzz_1e21_V_per_m2": 0.191, "asymmetry": 0.1, "isotope": "23Na", "quadrupole_coupling_size_MHz": 0.481, "highest_NQR_line_MHz": 0.241}, "Tl": {"Vzz_1e21_V_per_m2": -3.35, "asymmetry": 0.98}, "Br1": {"Vzz_1e21_V_per_m2": -1.42, "asymmetry": 0.42, "Vzz_axis": "at 74° to its shortest bond (to Na)", "isotope": "79Br", "quadrupole_coupling_size_MHz": 10.6, "highest_NQR_line_MHz": 5.45}, "Br2": {"Vzz_1e21_V_per_m2": 1.59, "asymmetry": 0.33, "Vzz_axis": "at 24° to its shortest bond (to Na)", "isotope": "79Br", "quadrupole_coupling_size_MHz": 11.9, "highest_NQR_line_MHz": 6.04}}}, "structure": {"cell": {"a": 8.007, "b": 4.625, "c": 8.117, "beta": 109.11}, "sites": [["Rb", "1a", 0, 0, 0], ["Rb", "1f", 0, 0.5, 0.5], ["Na", "1e", 0.5, 0.5, 0], ["Tl", "1g", 0.5, 0, 0.5], ["Br", "2m", 0.2776, 0, 0.7734], ["Br", "2n", 0.2699, 0.5, 0.2386]], "relaxed_in": "r²SCAN+rVV10", "starting_structure": "a calculated one from the Alexandria database"}, "ground_state": {"method": "r²SCAN+rVV10", "program": "dft", "energy_above_hull_meV_per_atom": 38, "magnetic_order": "none"}, "notes_on_the_results": {"notes": ["By Löwdin's projections, Br1's p orbital along the axis of Vzz holds 1.88 electrons, and the two across it 1.91 each on average; Br2's p orbital along the axis of Vzz holds 1.89 electrons, and the two across it 1.87 each on average. These counts move charge from anions to cations, so they compare only between sites with like neighbours, and to about 0.03 electron. In our tests an imbalance of under 0.2 electron followed the gradient poorly.", "Where the asymmetry is near 1, Vzz's sign and axis say little."]}, "run_times": {"this_property": ["r²SCAN+rVV10 single point with electric field gradients (8 atoms, 128 k-points): 22 s on 4 vCPUs (Intel Xeon).", "r²SCAN+rVV10 single point (8 atoms, 128 k-points): 31 s on 4 vCPUs (Intel Xeon).", "Together these used 3.5 vCPU-minutes."]}}